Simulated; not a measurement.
{"formula": "CsUS2", "space_group": "P6_3/mmc", "property": "relaxed structure and formation energy", "method": {"name": "r²SCAN+rVV10", "program": "dft", "known_error": "On compounds of Pa to Cm in our tests, with or without rVV10, it missed over 50 measured formation enthalpies by 0.07 to 0.08 eV per atom and 147 volumes by 2.2% on average. Its competing phases and elements may have used any of our builds. Put on one zero, their energies agreed within 0.13 meV per atom in nine of ten, but about one magnetic run in fifty ended in another state."}, "notes": ["A learned potential took the relaxation's first steps, and DFT finished it. No distortion of lower symmetry was looked for, except any that an order of spins or orbitals brings, so the crystal may be unstable against one.", "In our tests the cohesive energies of Th to Cm missed by up to 1 eV per atom.", "The formation energy is relative to bcc Cs, α-U and orthorhombic S₈.", "A partly filled 5f shell has several states in r²SCAN, and a calculation can end in one that is up to 0.1 eV per atom above the lowest, with another gap and another ranking of the magnetic orders.", "The moments on uranium are the spins alone, without the orbital moment, which opposes the spin and is usually as large or larger. The real moments on uranium, and their order, may be quite different, or they may vanish.", "Uranium has no stable isotope, so this crystal is radioactive.", "r²SCAN+rVV10 can give a metal moments that are too large, or that the real one lacks, and can choose the wrong order."], "caution": "Some of these results are doubtful; see the notes after them.", "values": {"formation_energy_eV_per_atom": -1.77, "cohesive_energy_eV_per_atom": 5.0, "band_gap_eV": 0.0, "states_at_fermi_level_per_eV_per_atom": 0.17, "unenhanced_sommerfeld_coefficient_mJ_per_K2_per_mol_of_atoms": 0.41, "density_g_per_cm3": 6.04, "volume_Å3_per_atom": 29.89, "magnetic_order": "ferromagnetic", "kind_of_order_is_decided_in_this_method": false, "net_moment_μB_per_formula_unit": 3.0, "dimensions_of_bonding": 3, "is_polar": false, "nearest_neighbours_Å": {"U–S": 2.83, "Cs–S": 3.47}, "neighbours": {"Cs": "6 S at 3.47 Å [CsS₆ trigonal prism]", "U": "6 S at 2.83 Å [US₆ octahedron, angles 86 to 94°]", "S": "3 U at 2.83 Å and 3 Cs at 3.47 Å"}}, "structure": {"cell": {"a": 4.135, "c": 16.15}, "sites": [["Cs", "2c", "1/3", "2/3", 0.25], ["U", "2a", 0, 0, 0], ["S", "4f", "1/3", "2/3", 0.594]], "relaxed_in": "r²SCAN+rVV10", "before_relaxation": {"source": "a calculated one from the Alexandria database", "space_group": "P6_3/mmc", "cell": {"a": 4.085, "c": 16.269}, "sites": [["Cs", "2c", "1/3", "2/3", 0.25], ["U", "2a", 0, 0, 0], ["S", "4f", "1/3", "2/3", 0.5916]]}}, "notes_on_the_results": {"notes": ["The states at the Fermi level are averaged over about 0.1 eV. Its bands overlap so little that this average may be what gives it most of them, so they and the Sommerfeld coefficient are only rough.", "Through its 6 S, U shares edges with 6 U. That count leaves out Cs.", "No energy above the hull was calculated in this method.", "The magnetic order is undecided, since the lowest states are too close to rank with confidence.", "Any gap is under 0.05 eV, as the valence and conduction bands touch or nearly do. r²SCAN puts the filled 5f levels of uranium too high and the empty ones too low, which can close a gap, and then makes its magnetic order unreliable.", "Its bands, in r²SCAN+rVV10, touch or overlap only slightly, and that functional can close a real gap.", "The f electrons can settle in several states here, and a plain start needn't reach the lowest. So after a first relaxation and search of the magnetic orders, the DFT code searched for it, on coarse settings and with no symmetry imposed. The r²SCAN+rVV10 structure and order were then found again, starting from that search's orbitals, which may have less symmetry than the structure that is given. A lower state may still exist, as in a larger cell. Each search of the orbitals was also tried with a negligible U, of 10⁻⁶ eV, which can change where it ends. The crystal isn't compared with competing phases, since their orbitals weren't searched in that way. The ground state wasn't run with spin–orbit coupling, since such a run can't be started from chosen orbitals here."]}, "run_times": {"relaxation_and_ground_state": ["The learned potential PET-OMat, first guess at the structure, which DFT may not use (8 atoms): 9 s on 4 vCPUs (AMD EPYC).", "r²SCAN+rVV10 single point, 16 runs: from 52 s (8 atoms, 200 k-points, light settings) to 26 min (8 atoms, 400 k-points, spin-polarised) on 4 vCPUs (Intel Xeon), summing to 3.0 h.", "r²SCAN+rVV10 single point, 14 runs (spin-polarised): from 17 s (8 atoms, 300 k-points, light settings) to 29 min (32 atoms, 96 k-points, light settings) on 16 vCPUs, summing to 1.7 h.", "r²SCAN+rVV10 relaxation, 4 runs (spin-polarised): from 1.9 min (8 atoms, 243 k-points, 5 steps) to 24 min (16 atoms, 200 k-points, 2 steps) on 16 vCPUs (Intel Xeon), summing to 51 min.", "r²SCAN+rVV10 relaxation (8 atoms, 192 k-points, spin-polarised, 8 steps): 36 min on 4 vCPUs (Intel Xeon).", "r²SCAN+rVV10 single point (8 atoms, 300 k-points, light settings): 15 s on 4 vCPUs (Intel Xeon).", "r²SCAN+rVV10 search for the lowest filling of the orbitals, 6 runs (8 atoms, spin-polarised, light settings): from 63 s to 6.8 min (both of those: 12 k-points) on 4 vCPUs (Intel Xeon), summing to 32 min.", "r²SCAN+rVV10 single point with band energies (8 atoms, 400 k-points, bands at 253 k-points, spin-polarised): 8.3 min on 16 vCPUs (Intel Xeon).", "r²SCAN+rVV10 single point with band energies, 4 runs (8 atoms, 400 k-points, spin-polarised): from 18 min (bands at 30 k-points) to 24 min (bands at 45 k-points) on 4 vCPUs (Intel Xeon), summing to 86 min.", "Together these used 65 vCPU-hours."]}}